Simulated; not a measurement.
{"formula": "Cr2MoSiO6", "space_group": "P1", "property": "lattice thermal conductivity", "of": {"temperature_K": 600}, "method": {"name": "the phonons' Boltzmann equation with three-phonon, four-phonon and isotope scattering but none by spins, and wave-like tunnelling between branches, on forces from r²SCAN+U", "program": "Our DFT code, phono3py 4.13 and FourPhonon 1.3, with our own scripts for the force constants", "known_error": "In our test of r²SCAN near 300 K on 44 crystals that are bonded in three dimensions, it lay typically 13% above single crystals' measured values and 50% above polycrystals', and one in ten was off by a factor of 2. None of those was a metal or a magnet, or held hydrogen."}, "notes": ["Cr and Mo are ordered here on sites with like surroundings, over which a real sample may mix them at random. The conductivity is the ordered model's. Scattering by disorder is left out, so the disordered alloy's may be several times lower, above all where it mixes unlike masses.", "The conductivity is a mean over directions, for the perfect lattice as it is at 0 K, whether or not that survives to this temperature.", "The force constants were fitted to the forces in 296 randomly displaced supercells, with Born charges found by perturbation theory in our DFT code with PBEsol+U, on the crystal as relaxed in that, with a U of 2.8 eV on Cr and 4.38 eV on Mo.", "The forces are those of the ferrimagnetic state that was calculated, at 0 K. Heat that the spins carry is left out, and so is their scattering of phonons. That scattering would lower the lattice's part, above all where the spins are disordered. In our test at 300 K, MnF₂, MnO and MnTe, and NiO and Fe₂O₃ with a U, came out at 0.7 to 1.4 times their measured conductivities, but Cr₂O₃ at 3.4 times.", "The strongest bonds set the cubic forces' share, which says little of a loosely held atom.", "The carriers' medians are weighted by the heat that each mode carries, and that of the free path needn't be the product of the other two. These medians follow whichever modes still carry the heat, so more scattering can raise them.", "Branches are counted from the lowest at each wavevector.", "The phonons' mesh has 1,089 wavevectors, and a listed mode's share of the heat is that of all its equivalent wavevectors together. The modes nearest Γ also stand for the longer waves that the mesh misses, so their shares, and those of the lowest frequencies, depend on the mesh.", "Tunnelling between branches is in the conductivity, and is left out of the shares of the heat and of the medians.", "An element's sites are numbered in the order in which the structure lists them.", "The heat capacity and the diffusivity too are the vibrations' alone.", "Wavevectors q are in the reciprocal axes of the conventional cell.", "The remaining notes are on the crystal's structure and ground state.", "In r²SCAN+U, our DFT code puts Mo₂O₃, of which our lists have no measured sample, 0.2 eV per Mo below a mixture of Mo and MoO₂, with the metal at its fitted energy. VASP, whose U acts on other orbitals, puts it 0.1 eV above. So the energy of a reaction in which trivalent Mo changes its valence is unsure by a few tenths of an eV per Mo, which can bear on the energy above the hull.", "The gap in r²SCAN+U may be too narrow, but a U on Mo or W can also open a gap in a crystal that is really a metal.", "r²SCAN+U can choose the wrong magnetic order, or give one to a crystal that really has none."], "caution": "The crystal's structure or ground state is in some doubt; see the notes after the results.", "structure": {"cell": {"a": 4.957, "b": 4.966, "c": 5.391, "alpha": 64.11, "beta": 89.34, "gamma": 60.05}, "sites": [["Cr", "1a", 0, 0, 0], ["Cr", "1a", 0.492, 0.0294, 0.4666], ["Mo", "1a", 0.304, 0.4153, 0.8899], ["Si", "1a", 0.8036, 0.4056, 0.405], ["O", "1a", 0.0672, 0.2371, 0.2099], ["O", "1a", 0.1672, 0.2411, 0.6547], ["O", "1a", 0.4711, 0.4822, 0.2122], ["O", "1a", 0.5798, 0.5532, 0.6322], ["O", "1a", 0.7133, 0.853, 0.2055], ["O", "1a", 0.8853, 0.9466, 0.6627]], "relaxed_in": "r²SCAN+U (U = 1 eV on Cr and 2.7 eV on Mo)", "starting_structure": "a calculated one from the Alexandria database"}, "values": {"conductivity_W_per_m_K": 5.2, "conductivity_by_axis_W_per_m_K": {"a": 5.1, "b": 5.3, "c": 5.6}, "principal_conductivities_W_per_m_K": [4.8, 5.2, 5.6], "isotopically_pure_conductivity_W_per_m_K": 5.2, "conductivity_in_100_nm_grains_W_per_m_K": 3.9, "conductivity_by_axis_within_one_100_nm_grain_W_per_m_K": {"a": 3.8, "b": 4.0, "c": 4.3}, "frequency_below_which_heat_is_carried_in_100_nm_grains_cm-1": {"50%": 108, "90%": 241}, "percent_of_heat_by_the_lowest_three_branches_in_100_nm_grains": 83, "lattice_thermal_diffusivity_mm2_per_s": 1.4, "isochoric_heat_capacity_MJ_per_m3_K": 3.77, "heat_carriers": {"median_free_path_nm": 20, "median_speed_km_per_s": 4.2, "median_lifetime_ps": 3.9, "percent_of_heat_capacity_that_carries_half_the_heat": 0.57}, "frequency_below_which_heat_is_carried_cm-1": {"50%": 92, "90%": 210}, "percent_of_heat_by_frequency_cm-1": {"0 to 50": 16, "50 to 100": 41, "100 to 150": 26, "150 to 200": 7, "200 to 250": 4, "250 to 300": 2, "over 300": 4}, "percent_of_heat_by_branch": {"1": 24, "2": 31, "3": 33, "4": 1, "5": 1, "6": 1, "7 to 30": 9}, "modes_that_carry_the_most_heat": [{"branch": 3, "at": "q = (1/11, 0, 0)", "equivalent_wavevectors": 2, "frequency_cm-1": 57, "speed_km_per_s": 7.7, "lifetime_ps": 22, "percent_of_heat": 3.7}, {"branch": 3, "at": "q = (1/11, 1/11, 0)", "equivalent_wavevectors": 2, "frequency_cm-1": 61, "speed_km_per_s": 8.2, "lifetime_ps": 18, "percent_of_heat": 3.5}, {"branch": 3, "at": "q = (0, 0, 1/9)", "equivalent_wavevectors": 2, "frequency_cm-1": 63, "speed_km_per_s": 7.8, "lifetime_ps": 17, "percent_of_heat": 3.2}, {"branch": 2, "at": "q = (1/11, 1/11, 1/9)", "equivalent_wavevectors": 2, "frequency_cm-1": 39, "speed_km_per_s": 4.2, "lifetime_ps": 52, "percent_of_heat": 2.5}, {"branch": 3, "at": "q = (0, 1/11, 1/9)", "equivalent_wavevectors": 2, "frequency_cm-1": 64, "speed_km_per_s": 7.9, "lifetime_ps": 12, "percent_of_heat": 2.4}, {"branch": 2, "at": "q = (0, 1/11, 0)", "equivalent_wavevectors": 2, "frequency_cm-1": 35, "speed_km_per_s": 4.6, "lifetime_ps": 36, "percent_of_heat": 2.2}, {"branch": 2, "at": "q = (1/11, 0, −1/9)", "equivalent_wavevectors": 2, "frequency_cm-1": 40, "speed_km_per_s": 4.3, "lifetime_ps": 34, "percent_of_heat": 1.7}, {"branch": 3, "at": "q = (0, 1/11, 0)", "equivalent_wavevectors": 2, "frequency_cm-1": 64, "speed_km_per_s": 7.7, "lifetime_ps": 8.2, "percent_of_heat": 1.4}], "heat_capacity_weighted_anharmonic_linewidth_percent_of_frequency": 3.3, "cubic_forces_at_classical_thermal_displacements_percent_of_harmonic": 19, "four_phonon_percent_of_heat_carrying_phonons_scattering": 5, "tunnelling_percent_of_conductivity": 11}, "ground_state": {"method": "r²SCAN+U", "program": "our DFT code", "energy_above_hull_meV_per_atom": 175, "magnetic_order": "ferrimagnetic"}, "notes_on_the_results": {"notes": ["The direction of the lowest principal value lies 21° from the normal to a and c.", "The conductivity would be 5% higher without four-phonon scattering, and unchanged in the relaxation-time approximation.", "Our own correction for the longest sound waves, which phono3py's mesh samples poorly, gives 13% of the conductivity.", "The grains' walls are taken to scatter every phonon. The conductivity in grains includes 0.57 W/(m K) of tunnelling, which was calculated again with the walls' scattering added to the modes' widths. The values by axis within one grain include tunnelling.", "Tunnelling isn't calculated again for the mean values without four-phonon scattering and with one isotope of each element, but is held at 0.56 W/(m K).", "By the fitted force constants, the lowest optical mode at Γ is 199 cm⁻¹, with 65% of its kinetic energy on Cr (64% on Cr1) and 29% on Mo; and the lowest mode of the waves that double the cell, at q = (1/2, 0, 0), is 124 cm⁻¹, moving the atoms mostly along c, with 36% of its kinetic energy on Mo, 32% on Cr (27% on Cr2) and 31% on O. A mode can be low because its atoms are heavy, so these shares needn't show which atom is held most loosely.", "A separate calculation of its harmonic spectrum, by frozen waves, found no imaginary mode at its own wavevectors.", "The remaining notes are on the crystal's structure and ground state.", "The lowest calculated mixture of competing phases rests on the fitted energy of Mo, with which that metal's compounds are usually off by 0.1 eV for each of its atoms, and seldom by over 0.3. Alloys and other metal-rich compounds of Mo are left out in r²SCAN+U, and one of them might lower the mixture."]}, "run_times": {"this_property": ["Drawing of randomly displaced supercells: 4 s on 4 vCPUs (AMD EPYC).", "Our DFT code, r²SCAN+U single point, 300 runs (spin-polarised): from 7 s (30 atoms, 18 k-points) to 77 s (40 atoms, 24 k-points) on 16 vCPUs, summing to 1.7 h.", "Our DFT code, PBEsol+U single point, 4 runs (10 atoms, spin-polarised): from 11 s (60 k-points, light settings) to 18 s (80 k-points) on 4 vCPUs (Intel Xeon), summing to 57 s.", "Our DFT code, PBEsol+U single point (10 atoms, 480 k-points, spin-polarised): 25 s on 16 vCPUs (Intel Xeon).", "Our DFT code, PBEsol+U search for the lowest filling of the orbitals, 2 runs (10 atoms, 3×3×3 k-mesh, spin-polarised, light settings): 9 to 20 s each on 4 vCPUs (Intel Xeon).", "Our DFT code, PBEsol+U relaxation, 2 runs (10 atoms, spin-polarised): 12 s (448 k-points, 2 steps) and 30 s (210 k-points, 10 steps) on 16 vCPUs.", "Our DFT code, PBEsol+U single point with band energies, 3 runs (10 atoms, 448 k-points, spin-polarised): from 18 s (bands at 30 k-points) to 21 s (bands at 657 k-points) on 16 vCPUs, summing to 59 s.", "Our DFT code, PBEsol+U DFPT permittivity and Born charges with their ground state (10 atoms, 294 k-points, further k-points of its own for the field's response, spin-polarised): 65 s on 16 vCPUs (Intel Xeon).", "phono3py and FourPhonon, phonon Boltzmann transport with three-phonon scattering and randomly sampled four-phonon processes, after a fit of force constants to given forces (10 atoms, 1,089 three-phonon q-points): 20 min on 16 vCPUs (AMD EPYC).", "Together these used 33 vCPU-hours."]}}